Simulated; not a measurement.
{"formula": "Rb2LaPaS4", "space_group": "P2/m", "property": "plasma frequency and Fermi velocity", "method": {"name": "r²SCAN+rVV10", "program": "The DFT code and BoltzTraP2 26.3.1", "known_error": "In our tests on 28 metals, its plasma frequencies missed the measured ones by 13% in the median and were mostly too high, most of all in the magnets Fe and FeSn, at 1.7 and 2.6 times the measured."}, "notes": ["BoltzTraP2 interpolated the bands from 336 irreducible k-points. The sums over the Fermi surface are at 300 K, without spin–orbit coupling. The plasma frequency is Drude's, unscreened. All electrons are taken to have one mean free path λ, which isn't calculated. Correlations that make electrons heavier are left out.", "In reality an actinide's 5f bands are much changed by spin–orbit coupling and by correlation, which are left out, so these figures are only a rough guide wherever those bands reach the Fermi level.", "These are the figures of the magnetic order that is given, and can change much with that order.", "The remaining notes are on the crystal's structure and ground state.", "Few compounds of Pa have been made, so a missing competing phase is likelier than usual.", "A partly filled 5f shell has several states in r²SCAN, and a calculation can end in one that is up to 0.1 eV per atom above the lowest, with another gap and another ranking of the magnetic orders.", "r²SCAN puts the filled 5f levels of protactinium too high and the empty ones too low, which can close a gap.", "r²SCAN+rVV10 can give a metal moments that are too large, or that the real one lacks, and can choose the wrong order."], "caution": "The crystal's structure or ground state is in some doubt; see the notes after the results.", "structure": {"cell": {"a": 7.276, "b": 4.167, "c": 8.022, "beta": 107.47}, "sites": [["Rb", "1a", 0, 0, 0], ["Rb", "1e", 0.5, 0.5, 0], ["La", "1f", 0, 0.5, 0.5], ["Pa", "1g", 0.5, 0, 0.5], ["S", "2m", 0.2453, 0, 0.7029], ["S", "2n", 0.2766, 0.5, 0.3008]], "relaxed_in": "r²SCAN+rVV10", "starting_structure": "a calculated one from the Alexandria database"}, "values": {"plasma_frequency_eV": 0.71, "rms_fermi_velocity_1e5_m_per_s": 1.19, "resistivity_times_mean_free_path_1e-16_ohm_m2": 143, "lowest_plasma_frequency_eV": 0.35, "highest_plasma_frequency_eV": 0.84, "resistivity_times_mean_free_path_along_best_axis_1e-16_ohm_m2": 102, "resistivity_times_mean_free_path_along_worst_axis_1e-16_ohm_m2": 593}, "ground_state": {"method": "r²SCAN+rVV10", "program": "dft", "energy_above_hull_meV_per_atom": 44, "magnetic_order": "antiferromagnetic"}, "notes_on_the_results": {"notes": ["The plasma frequency is 0.84 eV along a, 0.82 along b and 0.35 normal to the ab plane, with a root mean square of 0.71. On their own k-mesh, these sums have 0.39 states per eV and atom at the Fermi level.", "The resistivity times λ is 102 × 10⁻¹⁶ Ω m² along a, 104 along b and 593 normal to the ab plane, with a harmonic mean of 143.", "The remaining notes are on the crystal's structure and ground state.", "The ground state's moments on protactinium are the spins alone, without the orbital moments that spin–orbit coupling brings. The real moments on protactinium, and their order, may be quite different, or they may vanish.", "Spin–orbit coupling takes the ground state's density of states at the Fermi level from 0.41 to 0.50 per eV per atom."]}, "run_times": {"this_property": ["r²SCAN+rVV10 single point with band energies, 5 runs (16 atoms, 192 k-points, spin-polarised): from 49 s (bands at 52 k-points) to 5.2 min (bands at 320 k-points) on 16 vCPUs (Intel Xeon), summing to 11 min.", "BoltzTraP2, band interpolation and Boltzmann transport, 3 runs (16 atoms, 12 bands): from 3 s (52 irreducible k-points) to 5 s (336 irreducible k-points) on 4 vCPUs, summing to 11 s.", "Together these used 2.9 vCPU-hours."]}}